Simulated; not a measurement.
{"formula": "NaGaO2", "space_group": "Pna2_1", "property": "point defect", "of": {"defect": "Cl on O's site", "site": ["O", "4a", 0.1124, 0.1632, 0.4353]}, "method": {"name": "HSE06 supercell at one k-point, with the atoms held where r²SCAN left them after a search in PBEsol, and corrected for its size", "program": "VASP 6.6.1, with our DFT code for the band gap and the permittivities, and pydefect 0.10.1 for the correction"}, "notes": ["Charges from +1 to −1 were calculated, in a supercell of 64 atoms whose images lie 10.5 Å apart. There, at one mean-value k-point, away from Γ, VASP relaxed twelve defect structures with PBEsol, and then, with r²SCAN, the best at each charge that the defect held. A relaxation stops, often at its first step in the second functional, once it is predicted to gain under 4 meV more in the first or 8 meV in the second, and that gain is counted. One that runs out of steps may have up to 50 meV left. The size correction (after Kumagai and Oba) uses a static permittivity of 5.3 to 6.8 by axis. Of two sites it is on the one that is lowest at a charge of +1, by 0.01 eV in PBEsol. Its other charges were started only there, and on another site its levels may differ.", "Only the nearest neighbours are listed, so longer bonds may be left out.", "The remaining notes are on the crystal's structure and ground state.", "The gap in r²SCAN is typically 20 to 30% too narrow, by our tests."], "caution": "Some of these results are doubtful; see the notes after them.", "structure": {"cell": {"a": 5.516, "b": 7.189, "c": 5.284}, "sites": [["Na", "4a", 0.0673, 0.1225, 0], ["Ga", "4a", 0.0639, 0.6262, 0.0159], ["O", "4a", 0.0398, 0.5888, 0.3617], ["O", "4a", 0.1124, 0.1632, 0.4353]], "relaxed_in": "r²SCAN", "starting_structure": "a measured one from the Crystallography Open Database"}, "values": {"host_band_gap_eV": 4.66, "stable_charges": [1, 0], "transition_levels": [{"charges": "+1/0", "above_valence_band_eV": 4.53, "below_conduction_band_eV": 0.13, "kind": "shallow donor"}]}, "ground_state": {"method": "r²SCAN", "program": "our DFT code", "energy_above_hull_meV_per_atom": 0, "magnetic_order": "none"}, "notes_on_the_results": {"notes": ["VASP then ran HSE06 on three of the defect's structures and on the perfect cell, with the atoms held. Those are the states that were stable in r²SCAN or might become so, and the hybrid hasn't tested any other charge. The valence-band top is the perfect cell's highest level, moved by r²SCAN's step from its k-point to the true top, and the gap of 4.7 eV is HSE06's by our DFT code.", "As the Fermi level rises through the gap, the defect's charge goes from +1 to 0. (+1/0) is shallow: no deeper state of its electron was found, and a hydrogen-like model with a calculated band mass of 0.37 free-electron masses binds it by roughly 0.13 eV. No negative state was found to be stable in the gap (though the crossing (+1/−1) lies only 0.22 eV inside the conduction band).", "Counting from the valence-band top, the study from r²SCAN's energies, in the same gap, has (+1/0) shallow, about 0.13 eV from the conduction-band bottom by a hydrogen-like model.", "At a charge of +1, it has 2 Ga at 2.35 Å and 3 Na at 2.56 to 3.24 Å, where O had 2 Ga at 1.85 Å and 3 Na at 2.31 to 3.01 Å, and lies 0.3 Å off the site.", "In HSE06 some of the charge is in a band at a charge of 0, so that state is left out.", "At a charge of −1 the extra electrons spread widely from each of the search's usual starting structures that settled in PBEsol, whose conduction band lies too low. So four distorted starting structures were relaxed again at a k-point where that band lies 0.85 eV higher. The lowest structure that kept those electrons localised was relaxed in r²SCAN at the usual k-point, and kept them there too.", "These further numbers aren't settled. A state at a charge of 0 isn't counted, since some of the charge is in a band. If it is counted, then by HSE06's own states, at +1, 0 and −1, (+1/0) lies 0.19 eV inside the conduction band. The energy of so spread an electron depends on the cell. At its one k-point, the perfect crystal's lowest empty level lies 0.65 eV above the conduction-band bottom, and the electron gains up to 0.16 eV by exchange with itself.", "A shallow level's depth isn't the hybrid's own, since the model takes its mass and permittivity from the study in r²SCAN. HSE06 often makes so wide a gap too narrow, by a few tenths of an eV or, in the widest, by over 2 eV, so levels may lie further from one edge or both than is given, and one just inside the true gap may be missed."], "on_the_method": {"known_error": "Twenty donors' levels were 0.13 eV from measured ones on average, but the eight deeper than 0.1 eV were 0.3 off and the worst 1.2."}}, "run_times": {"this_property": ["Our DFT code, r²SCAN single point (16 atoms, 48 k-points): 7 s on 4 vCPUs (AMD EPYC).", "Our DFT code, HSE06 single point with band energies (16 atoms, 36 k-points, bands at 1 k-point): 28 s on 16 vCPUs (Intel Xeon).", "Our DFT code, r²SCAN single point with band energies (16 atoms, 96 k-points, bands at 4 k-points): 17 s on 4 vCPUs (Intel Xeon 6975P-C).", "Our DFT code, r²SCAN DFPT Γ-point phonons, permittivity and Born charges with their ground state (16 atoms, 48 k-points, further k-points of its own for the field's response): 1.7 min on 4 vCPUs (Intel Xeon 6975P-C).", "pydefect, finite-size charge corrections, 15 runs: 2 to 3 s each on 4 vCPUs, summing to 31 s.", "Its runs, timed or not, include those on the perfect crystal, and the semilocal search for the defect's structures."]}}